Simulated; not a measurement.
{"material": "Au₈Al₃ with Sn on 6 of 12 Al sites", "family": "alloyed compounds of solder joints and wire bonds", "design": {"compound": "Au8Al3", "pad_additive": "none", "pad_percent": 40, "solder_additive": "Sn", "solder_percent": 50}, "formula": "Au16Al3Sn3", "started_from": "a structure of the plain compound from a list of calculated crystals, which a learned potential may have relaxed", "space_group_of_that_start": "R-3c", "method": "r²SCAN, at 0 K, with the cell and atoms relaxed and without spin–orbit coupling", "check_against_measurements": {"summary": "For plain compounds the change of volume passed its check against diffraction, where differences between two missed by 1.6 percentage points (root mean square, 106 crystals), or 2.1 for those of Fe and Co (19). So did an additive's effect on it in alloys without Fe or Co, missing by 0.8 in 10 series. The heat was compared with calorimetry on 52 crystals, and on 11 additions, whose effects it missed by 3.7 kJ for each mole of atoms, against a bar of 2.5, and the energy above rivals is unchecked.", "properties": {"change of volume": {"bar": "missed, with an error in an additive's effect of 1.01 percentage points in alloys with Fe or Co, the only ones that missed, against a bar of 1 and 1.7 for predicting no change", "least_change_taken_as_resolved": "2.2 percentage points"}, "heat of reaction": {"bar": "missed, with an error in a change of 11 kJ for each mole of atoms, against a bar of 8 and 27 for predicting no change", "least_change_taken_as_resolved": "11.1 kJ/mol of atoms"}}}, "warnings": "The compound is in the lowest of the ordered structures that were tried, which isn't always the one that is known, and it may form only when hot or under pressure. Most measured compounds of Cu, Ni, Fe and Co give out more heat than is calculated, so a positive heat needn't mean that one doesn't form. The rivals are the elements and a list of binary compounds, calculated in the same way, with no solid solutions or ternary compounds. Phonons aren't tested.", "volume_change_on_forming_from_the_solid_elements_percent": -0.12, "heat_of_formation_kJ_per_mole_of_atoms": -14.07, "energy_above_its_rivals_kJ_per_mole_of_atoms": 4.97, "rivals_lowest_mixture_by_shares_of_the_atoms": {"Au": 0.045, "Au4Al": 0.682, "AuSn": 0.273}, "largest_move_of_an_atom_on_relaxing_angstrom": 1.21, "largest_strain_of_the_cells_shape_percent": 10.6, "passes_the_test_of_stability": false, "test_of_stability": "On relaxing, no atom moves by over 0.6 Å and the cell's shape strains by at most 12%. The crystal also lies at most 5 kJ for each mole of atoms above its rivals, or, if the compound without additives already lies above its own rivals, at most 5 kJ more than that.", "volume_cubic_angstrom_per_atom": 18.662, "density_g_per_cm3": 14.514, "structure_before_relaxing": {"cell_angstrom": [[6.932, -4.0022, 0.0], [6.932, 4.0022, 0.0], [-4.6213, 0.0, 14.5911]], "symbols": ["Al", "Al", "Al", "Al", "Sn", "Sn", "Al", "Al", "Sn", "Sn", "Sn", "Sn", "Au", "Au", "Au", "Au", "Au", "Au", "Au", "Au", "Au", "Au", "Au", "Au", "Au", "Au", "Au", "Au", "Au", "Au", "Au", "Au", "Au", "Au", "Au", "Au", "Au", "Au", "Au", "Au", "Au", "Au", "Au", "Au"], "fractional_positions": [[-0.0, 0.5, 0.25], [0.5, 0.0, 0.75], [0.15627, 0.65627, 0.7188], [0.34373, 0.84373, 0.2812], [0.84373, 0.34373, 0.7812], [0.65627, 0.15627, 0.2188], [0.75, 0.56627, 0.5], [0.43373, 0.25, 0.5], [0.06627, 0.93373, 0.5], [0.25, 0.43373, -0.0], [0.56627, 0.75, 0.0], [0.93373, 0.06627, 0.0], [0.21751, 0.71751, 0.90253], [0.28249, 0.78249, 0.09747], [0.78249, 0.28249, 0.59747], [0.71751, 0.21751, 0.40253], [0.93714, 0.43714, 0.06143], [0.56286, 0.06286, 0.93857], [0.06286, 0.56286, 0.43857], [0.43714, 0.93714, 0.56143], [0.00379, 0.14893, 0.19882], [0.29609, 0.5038, 0.19882], [0.64893, 0.79609, 0.19882], [0.49621, 0.70391, 0.80118], [0.85107, 0.99621, 0.80118], [0.20391, 0.35107, 0.80118], [0.9962, 0.85107, 0.30118], [0.70391, 0.4962, 0.30118], [0.35107, 0.20391, 0.30118], [0.5038, 0.29609, 0.69882], [0.14893, 0.00379, 0.69882], [0.79609, 0.64893, 0.69882], [0.35277, 0.1151, 0.09287], [0.87499, 0.85277, 0.09287], [0.6151, 0.37499, 0.09287], [0.14723, 0.12501, 0.90713], [0.8849, 0.64723, 0.90713], [0.62501, 0.3849, 0.90713], [0.64723, 0.8849, 0.40713], [0.12501, 0.14723, 0.40713], [0.3849, 0.62501, 0.40713], [0.85277, 0.87499, 0.59287], [0.1151, 0.35277, 0.59287], [0.37499, 0.6151, 0.59287]]}, "structure_after_relaxing": {"cell_angstrom": [[7.1612, -3.8054, 0.5081], [7.1612, 3.8054, 0.5081], [-3.6438, -0.0, 14.807]], "symbols": ["Al", "Al", "Al", "Al", "Sn", "Sn", "Al", "Al", "Sn", "Sn", "Sn", "Sn", "Au", "Au", "Au", "Au", "Au", "Au", "Au", "Au", "Au", "Au", "Au", "Au", "Au", "Au", "Au", "Au", "Au", "Au", "Au", "Au", "Au", "Au", "Au", "Au", "Au", "Au", "Au", "Au", "Au", "Au", "Au", "Au"], "fractional_positions": [[0.03096, 0.55875, 0.27951], [0.44125, -0.03096, 0.72049], [0.19221, 0.62145, 0.74588], [0.37855, 0.80779, 0.25412], [0.82582, 0.30237, 0.79388], [0.69763, 0.17418, 0.20612], [0.7779, 0.52191, 0.50642], [0.47809, 0.2221, 0.49358], [0.07152, 0.92848, 0.5], [0.23638, 0.48481, 0.0005], [0.51519, 0.76362, -0.0005], [0.81055, 0.18945, 0.0], [0.13112, 0.82557, 0.90493], [0.17443, 0.86888, 0.09507], [0.75507, 0.27558, 0.59878], [0.72442, 0.24493, 0.40122], [0.97083, 0.49402, 0.10876], [0.50598, 0.02917, 0.89124], [0.09768, 0.45645, 0.44293], [0.54355, 0.90232, 0.55707], [0.06459, 0.18882, 0.2285], [0.3018, 0.52989, 0.19209], [0.66199, 0.84584, 0.22267], [0.47011, 0.69819, 0.80791], [0.81118, 0.93541, 0.7715], [0.15416, 0.33801, 0.77733], [1.04098, 0.87648, 0.30279], [0.75115, 0.53334, 0.32786], [0.38641, 0.24392, 0.31079], [0.46666, 0.24885, 0.67214], [0.12352, -0.04098, 0.69721], [0.75608, 0.61359, 0.68921], [0.34962, 0.12331, 0.10592], [0.78501, 0.89454, 0.05757], [0.63644, 0.50282, 0.13391], [0.10546, 0.21499, 0.94243], [0.87669, 0.65038, 0.89408], [0.49718, 0.36356, 0.86609], [0.76508, 0.87572, 0.4152], [0.28075, 0.04338, 0.40008], [0.42396, 0.64794, 0.41833], [0.95662, 0.71925, 0.59992], [0.12428, 0.23492, 0.5848], [0.35206, 0.57604, 0.58167]]}, "additives_sites": "One ordered arrangement, the lowest that the learned potential PET-MAD found on relaxing candidates. It also gave the starting volume.", "unused_percentage": "Where the design's additive is \"none\", nothing is added, and the percentage beside it has no effect.", "run_times": ["search of arrangements with the learned potential PET-MAD (44 atoms): 163 s on 16 vCPUs (AMD EPYC).", "r²SCAN relaxation of the cell (44 atoms): 4,844 s on 16 vCPUs (Intel Xeon).", "r²SCAN relaxation of the cell (44 atoms): 4,948 s on 60 vCPUs (Intel Xeon).", "r²SCAN bands in the DFT code (44 atoms): 191 s on 60 vCPUs (Intel Xeon)."]}